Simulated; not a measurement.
{"formula": "YInO3", "space_group": "R-3c", "property": "relaxed structure and formation energy", "method": {"name": "r²SCAN", "program": "dft", "known_error": "On oxides and halides in our tests, it missed measured formation enthalpies by 0.07 eV per atom and volumes by 1% on average. Its competing phases and elements may have used any of our builds. Put on one zero, their energies agreed within 0.13 meV per atom in nine of ten, but about one magnetic run in fifty ended in another state."}, "notes": ["The hull is built from a list of measured and predicted phases of these elements, in the same method. Most of those were relaxed by a learned potential and then loosely by DFT, which in a few left the potential's cell as it was.", "In our tests the cohesive energies of 22 transition metals missed by 0.4 eV per atom on average, and a compound carries its elements' errors in proportion.", "The formation energy is relative to hcp Y (ferromagnetic in r²SCAN, unlike the real metal; the moments lower that metal by about 40 meV per Y atom), tetragonal In and O₂ molecules.", "The gap in r²SCAN is typically 20 to 30% too narrow, by our tests."], "values": {"formation_energy_eV_per_atom": -2.7, "energy_above_hull_meV_per_atom": 161, "cohesive_energy_eV_per_atom": 5.71, "band_gap_eV": 3.46, "gap_is_direct": false, "least_direct_gap_eV": 3.53, "density_g_per_cm3": 6.32, "volume_Å3_per_atom": 13.22, "magnetic_order": "none", "dimensions_of_bonding": 3, "is_polar": false, "nearest_neighbours_Å": {"In–O": 2.14, "Y–O": 2.17}, "neighbours": {"Y": "9 O (3 at 2.17 and 6 at 2.92 Å)", "In": "6 O at 2.14 Å [InO₆ octahedron, angles 86 to 94°]", "O": "2 In at 2.14 Å and 3 Y (1 at 2.17 and 2 at 2.92 Å)"}, "shortest_distances_of_other_pairs_Å": {"Y–In": 3.45}, "lowest_mixture_of_other_formulas": [{"formula": "In2O3", "space_group": "Ia-3", "share_of_atoms": 0.5, "formation_energy_eV_per_atom": -1.851, "structure_is_from": "the Materials Project"}, {"formula": "Y2O3", "space_group": "Ia-3", "share_of_atoms": 0.5, "formation_energy_eV_per_atom": -3.871, "structure_is_from": "the Materials Project"}], "energy_above_that_mixture_meV_per_atom": 161}, "measured": ["Measured on YInO3 (P63cm): band gap 3.8 eV (powder, diffuse reflectance edge).", "Measured on YInO3 (P63cm): volume 13.86 Å³/atom (diffraction)."], "structure": {"cell": {"a": 5.765, "c": 13.781}, "sites": [["Y", "6a", 0, 0, 0.25], ["In", "6b", 0, 0, 0], ["O", "18e", 0.3769, 0, 0.25]], "relaxed_in": "r²SCAN", "before_relaxation": {"source": "a guess, made by putting other elements into a known structure and scaling its cell", "space_group": "R-3c", "cell": {"a": 5.775, "c": 13.892}, "sites": [["Y", "6a", 0, 0, 0.25], ["In", "6b", 0, 0, 0], ["O", "18e", 0.4309, 0, 0.25]]}}, "notes_on_the_results": {"notes": ["DFT reaches this structure both by itself and after a learned potential has taken the relaxation's first steps. No distortion of lower symmetry was looked for, except any that an order of spins or orbitals brings, so the crystal may be unstable against one.", "Through its 9 O, Y shares faces with 2 In, edges with 6 Y and 6 In, and corners with 6 Y. Through its 6 O, In shares faces with 2 Y, edges with 6 Y, and corners with 6 In (In–O–In 141°).", "Another structure of this formula, a measured one (COD 4031663) in space group P6_3cm, lies 157 meV per atom below the crystal. That structure has a formation energy of −2.857 eV per atom and 14.0 Å³ per atom, and is listed with 30 atoms in its primitive cell. On its own mesh of k-points, that structure's gap is 2.6 eV in r²SCAN.", "The relaxed crystal is itself among the listed phases, one built by analogy.", "No moments survive from a start with parallel spins.", "The band gap is indirect, from the zone-boundary point k = (0, 0.5, 1) to Γ. The least direct gap lies at Γ. Here k is in the reciprocal axes of the conventional cell."]}, "run_times": {"relaxation_and_ground_state": ["The learned potential PET-MAD, first guess at the structure, which DFT may not use (10 atoms): 15 s on 4 vCPUs (AMD EPYC).", "r²SCAN single point, 3 runs (10 atoms): from 8 s to 10 s (both of those: 4×4×4 k-mesh, spin-polarised) on 4 vCPUs (AMD EPYC), summing to 26 s.", "r²SCAN relaxation, 2 runs (10 atoms, 5 steps): 9 s (50 k-points) and 11 s (4×4×4 k-mesh) on 4 vCPUs (AMD EPYC).", "r²SCAN single point with band energies, 2 runs (10 atoms, 4×4×4 k-mesh): 4 s (bands at 9 k-points) and 10 s (bands at 61 k-points) on 4 vCPUs (AMD EPYC).", "Together these used 5.0 vCPU-minutes."]}}